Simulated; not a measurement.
{"formula": "K3InCl4", "space_group": "Cmmm", "property": "refractive index and optical absorption", "method": {"name": "r²SCAN+rVV10 by independent particles, moved to HSE06's gap, without excitons, local fields, phonons or spin–orbit coupling", "program": "dft", "known_error": "In our tests on 54 crystals with direct gaps over 1.2 eV, it missed the refractive index measured below the gap by 3% on average, while Abbe numbers were about a quarter too high, and absorption near the edge was often only half the measured."}, "notes": ["The onsets rest on HSE06's gap, which is too narrow in such halides, and leave out excitons, which lower a real edge and so take back part of that error. In our tests on five, that gap lay from 1.5 eV under the measured edge of absorption to 0.3 above it.", "Coordinates of k are in the reciprocal axes of the conventional cell.", "The remaining notes are on the crystal's structure and ground state.", "The gap of a halide in r²SCAN+rVV10 is typically 25 to 35% too narrow, by our tests."], "values": {"refractive_index_at_long_wavelengths": 1.72, "electronic_permittivity": 2.97, "refractive_index_at_589_nm": 1.77, "birefringence_at_long_wavelengths": 0.003, "birefringence_at_589_nm": 0.002, "abbe_number": 22, "onset_of_direct_absorption_at_1_per_μm_eV": 4.37, "onset_above_band_gap_eV": 0.08, "onset_of_direct_absorption_at_10_per_μm_eV": 4.53, "direct_absorption_at_589_nm_per_μm": 0, "efficiency_of_an_ideal_solar_cell_0.5_μm_thick_by_direct_absorption_percent": 0.0}, "structure": {"cell": {"a": 8.886, "b": 12.519, "c": 4.417}, "sites": [["K", "2a", 0, 0, 0], ["K", "4f", 0.25, 0.25, 0.5], ["In", "2b", 0.5, 0, 0], ["Cl", "4h", 0.2438, 0, 0.5], ["Cl", "4i", 0, 0.2475, 0]], "relaxed_in": "r²SCAN+rVV10", "starting_structure": "a calculated one from the Alexandria database"}, "ground_state": {"method": "r²SCAN+rVV10", "program": "dft", "energy_above_hull_meV_per_atom": 41, "magnetic_order": "none"}, "notes_on_the_results": {"notes": ["Every transition is moved up by 0.59 eV, which makes the least direct gap 4.37 eV, as in HSE06. The band gap in HSE06 is 4.30 eV, and without phonons nothing is absorbed between the two.", "The transition across r²SCAN+rVV10's least direct gap, at the zone-boundary point k = (0.5, 0.5, 0), is allowed: its Kane energy 2|p|²/m is 1.67 eV, as a mean over polarisations (3.8 along a, 1.2 along b and 0.00 along c).", "Some polarisation reaches 1 per μm at 4.37 eV, and at 4.50 eV all of them do, a spread of 0.13 eV. By axis, it is first reached at 4.37 eV along a, 4.38 eV along b and 4.50 eV along c.", "Up to 11 eV, the mean ε₂, smoothed by 0.1 eV, has peaks of 3.5 at 5.2 eV, 3.7 at 7.2 eV, 2.5 at 8.8 eV and 2.4 at 10.4 eV."]}, "run_times": {"this_property": ["HSE06 single point with band energies (8 atoms, 45 k-points, bands at 9 k-points): 13 s on 16 vCPUs (AMD EPYC).", "r²SCAN+rVV10 single point with independent-particle optics (8 atoms, 80 k-points, 20-point k-mesh for the optics, 78 bands, k·p interpolation between the k-points): 38 s on 4 vCPUs (Intel Xeon).", "r²SCAN+rVV10 single point with independent-particle optics (8 atoms, 80 k-points, 1 k-point for the optics, 22 empty bands): 8 s on 4 vCPUs (AMD EPYC).", "Together these used 6.5 vCPU-minutes."]}}